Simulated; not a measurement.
{"formula": "HoMnGe", "space_group": "Pnma", "property": "Bader charges", "method": {"name": "r²SCAN, with Bader's analysis of the density", "program": "our DFT code", "known_error": "In our tests on ten compounds of lanthanides with 4f in the core, our DFT code's charge on the lanthanide was 0.03 to 0.08 e higher than VASP's, and no other element's differed by more."}, "notes": ["A Bader charge is not an oxidation state: in a salt it's usually smaller, and in an alloy it also counts how the atoms share the space.", "Our own script averages the atoms' charges, and gives any maximum of the density on a bond between two like atoms of a non-metal or metalloid to those atoms.", "Electrons between the atoms, as in an electride, count as an atom's unless the density has a maximum there.", "The remaining notes are on the crystal's structure and ground state.", "Ho is calculated as trivalent, with its 4f electrons held in the core, so their moment and levels are left out. Its PAW file is pslibrary's, regenerated with an added f projector that was set by agreement with VASP.", "A non-collinear magnetic order, of which none was calculated, may be lower.", "r²SCAN can give a metal moments that are too large, or that the real one lacks, and can choose the wrong order.", "r²SCAN's large moments on Mn made several metals' volumes over 5% too large in our tests."], "structure": {"cell": {"a": 6.995, "b": 4.121, "c": 8.119}, "sites": [["Ho", "4c", 0.0236, 0.25, 0.1816], ["Mn", "4c", 0.1423, 0.25, 0.5618], ["Ge", "4c", 0.2723, 0.25, 0.8809]], "relaxed_in": "r²SCAN", "starting_structure": "a measured one from the Crystallography Open Database"}, "values": {"mean_charges_e": {"Ho": 1.46, "Mn": 0.2, "Ge": -1.66}, "mean_basin_volumes_Å3": {"Ho": 17.0, "Mn": 16.2, "Ge": 25.3}}, "ground_state": {"method": "r²SCAN", "program": "our DFT code", "energy_above_hull_meV_per_atom": 0, "magnetic_order_without_4f_moments": "antiferromagnetic"}, "run_times": {"this_property": ["Our DFT code, r²SCAN single point with Bader charges (12 atoms, 360 k-points, spin-polarised): 93 s on 16 vCPUs (AMD EPYC)."]}}